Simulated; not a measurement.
{"formula": "Ti5InGa2", "space_group": "I4/mcm", "property": "plasma frequency and Fermi velocity", "method": {"name": "r²SCAN", "program": "The DFT code and BoltzTraP2 26.3.1", "known_error": "In our tests on 28 metals, its plasma frequencies missed the measured ones by 13% in the median and were mostly too high, most of all in the magnets Fe and FeSn, at 1.7 and 2.6 times the measured."}, "notes": ["BoltzTraP2 interpolated the bands from 945 irreducible k-points. The sums over the Fermi surface are at 300 K, without spin–orbit coupling. The plasma frequency is Drude's, unscreened. All electrons are taken to have one mean free path λ, which isn't calculated. Correlations that make electrons heavier are left out.", "These are the figures of the magnetic order that is given, and can change much with that order.", "The remaining notes are on the crystal's structure and ground state.", "r²SCAN can give a metal moments that are too large, or that the real one lacks, and can choose the wrong order."], "values": {"plasma_frequency_eV": 1.86, "rms_fermi_velocity_1e5_m_per_s": 2.13, "resistivity_times_mean_free_path_1e-16_ohm_m2": 32.2, "lowest_plasma_frequency_eV": 1.8, "highest_plasma_frequency_eV": 1.9, "resistivity_times_mean_free_path_along_best_axis_1e-16_ohm_m2": 31.7, "resistivity_times_mean_free_path_along_worst_axis_1e-16_ohm_m2": 32.5}, "structure": {"cell": {"a": 6.932, "c": 11.63}, "sites": [["Ti", "4c", 0, 0, 0], ["Ti", "16l", 0.16, 0.66, 0.1501], ["In", "4a", 0, 0, 0.25], ["Ga", "8h", 0.3612, 0.8612, 0]], "relaxed_in": "r²SCAN", "starting_structure": "a calculated one from the Alexandria database"}, "ground_state": {"method": "r²SCAN", "program": "dft", "energy_above_hull_meV_per_atom": 66, "magnetic_order": "antiferromagnetic"}, "notes_on_the_results": {"notes": ["The plasma frequency is 1.90 eV in the ab plane and 1.80 along c, with a root mean square of 1.86. On their own k-mesh, these sums have 0.51 states per eV and atom at the Fermi level.", "The resistivity times λ is 32.5 × 10⁻¹⁶ Ω m² in the ab plane and 31.7 along c, with a harmonic mean of 32.2."]}, "run_times": {"this_property": ["r²SCAN single point with band energies, 8 runs (16 atoms, 7×7×7 k-mesh, spin-polarised): from 49 s (bands at 54 k-points) to 2.4 min (bands at 320 k-points) on 16 vCPUs (Intel Xeon), summing to 13 min.", "BoltzTraP2, band interpolation and Boltzmann transport, 4 runs (16 atoms, 20 bands): from 8 s (54 irreducible k-points) to 15 s (945 irreducible k-points) on 4 vCPUs (AMD EPYC), summing to 40 s.", "Together these used 3.5 vCPU-hours."]}}